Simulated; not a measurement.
{"formula": "Y3IrSi2", "space_group": "Pnma", "property": "relaxed structure and formation energy", "method": {"name": "r²SCAN", "program": "dft", "known_error": "On alloys and other crystals with few anions or none in our tests, it missed measured formation enthalpies by 0.05 eV per atom and volumes by 1.5% on average. Its competing phases and elements may have used any of our builds. Put on one zero, their energies agreed within 0.13 meV per atom in nine of ten, but about one magnetic run in fifty ended in another state."}, "notes": ["A learned potential took the relaxation's first steps, and DFT finished it. No distortion of lower symmetry was looked for, except any that an order of spins or orbitals brings, so the crystal may be unstable against one.", "The values with spin–orbit coupling rest on a further run, with no atom moved and the spins started along c. All the others leave it out.", "The hull is built from a list of measured and predicted phases of these elements, in the same method. Most of those were relaxed by a learned potential and then loosely by DFT, which in a few left the potential's cell as it was.", "In our tests the cohesive energies of 22 transition metals missed by 0.4 eV per atom on average, and a compound carries its elements' errors in proportion.", "The states at the Fermi level are averaged over about 0.1 eV.", "A label such as Y1 counts that element's sites, in the structure's order.", "The formation energy is relative to hcp Y (ferromagnetic in r²SCAN, unlike the real metal; the moments lower that metal by about 40 meV per Y atom), fcc Ir and diamond Si.", "Our list of phases has no other structure of this formula, so none was compared."], "caution": "Some of these results are doubtful; see the notes after them.", "values": {"formation_energy_eV_per_atom": -0.928, "energy_above_hull_meV_per_atom": 35, "cohesive_energy_eV_per_atom": 5.73, "band_gap_eV": 0.0, "states_at_fermi_level_per_eV_per_atom": 0.49, "unenhanced_sommerfeld_coefficient_mJ_per_K2_per_mol_of_atoms": 1.16, "density_g_per_cm3": 6.27, "volume_Å3_per_atom": 22.73, "magnetic_order": "ferromagnetic", "kind_of_order_is_decided_in_this_method": false, "net_moment_μB_per_formula_unit": 0.56, "formation_energy_with_spin_orbit_eV_per_atom": -0.926, "band_gap_with_spin_orbit_eV": 0.0, "states_at_fermi_level_with_spin_orbit_per_eV_per_atom": 0.51, "dimensions_of_bonding": 3, "is_polar": false, "nearest_neighbours_Å": {"Ir–Si": 2.48, "Y–Ir": 2.85}, "neighbours": {"Y1": "1 Ir at 2.85 Å, 5 Si (2 at 3.00, 2 at 3.02 and 1 at 3.23 Å) and 7 Y at 3.75 to 3.92 Å", "Y2": "2 Ir at 2.86 Å, 5 Si (4 at 3.00 to 3.05 and 1 at 3.68 Å) and 3 Y (1 at 3.50 and 2 at 3.65 Å)", "Y3": "3 Ir (1 at 2.98 and 2 at 3.04 Å), 5 Si (1 at 3.00, 2 at 3.03 and 2 at 3.07 Å) and 6 Y at 3.50 to 3.78 Å", "Ir": "3 Si (2 at 2.48 and 1 at 2.49 Å) and 6 Y at 2.85 to 3.04 Å", "Si1": "1 Ir at 2.49 Å and 8 Y (7 at 3.00 to 3.23 and 1 at 3.68 Å)", "Si2": "2 Ir at 2.48 Å (114° apart) and 7 Y at 3.00 to 3.05 Å"}, "lowest_mixture_of_other_formulas": [{"formula": "Y3Ir2Si2", "space_group": "Cmcm", "share_of_atoms": 0.583, "formation_energy_eV_per_atom": -1.074, "structure_is_by_analogy": true}, {"formula": "Y5Si3", "space_group": "P6_3/mcm", "share_of_atoms": 0.333, "formation_energy_eV_per_atom": -0.784, "structure_is_from": "the Materials Project"}, {"formula": "YSi", "space_group": "Cmcm", "share_of_atoms": 0.083, "formation_energy_eV_per_atom": -0.9, "structure_is_from": "the Materials Project"}], "energy_above_that_mixture_meV_per_atom": 35}, "structure": {"cell": {"a": 11.496, "b": 4.167, "c": 11.387}, "sites": [["Y", "4c", 0.06, 0.25, 0.1225], ["Y", "4c", 0.2122, 0.25, 0.8022], ["Y", "4c", 0.3822, 0.25, 0.0571], ["Ir", "4c", 0.1288, 0.25, 0.3631], ["Si", "4c", 0.3033, 0.25, 0.4929], ["Si", "4c", 0.477, 0.25, 0.8115]], "relaxed_in": "r²SCAN", "before_relaxation": {"source": "a calculated one from the Alexandria database", "space_group": "Pnma", "cell": {"a": 11.516, "b": 4.189, "c": 11.316}, "sites": [["Y", "4c", 0.0584, 0.25, 0.1226], ["Y", "4c", 0.2123, 0.25, 0.8028], ["Y", "4c", 0.3806, 0.25, 0.0583], ["Ir", "4c", 0.1293, 0.25, 0.3646], ["Si", "4c", 0.3053, 0.25, 0.4954], ["Si", "4c", 0.4783, 0.25, 0.8121]]}}, "notes_on_the_results": {"notes": ["The relaxed crystal is itself among the listed phases, one from Alexandria.", "The magnetic order is undecided, since a rougher run with opposed spins, which are slight within the atomic spheres, ended near or below parallel spins and wasn't followed up. DFT often gives a metal weak moments that the real one lacks, so this one's may not be real."]}, "run_times": {"relaxation_and_ground_state": ["The learned potential PET-MAD, first guess at the structure, which DFT may not use (24 atoms): 12 s on 4 vCPUs (Intel Xeon).", "r²SCAN single point, 9 runs (24 atoms): from 29 s (20 k-points, spin-polarised) to 3.9 min (81 k-points, spin-polarised, light settings) on 4 vCPUs, summing to 13 min.", "r²SCAN single point, 5 runs (spin-polarised): from 14 s (24 atoms, 81 k-points, light settings) to 98 s (48 atoms, 45 k-points, light settings) on 16 vCPUs, summing to 3.1 min.", "r²SCAN relaxation (24 atoms, 84 k-points, spin-polarised, 6 steps): 2.4 min on 4 vCPUs (AMD EPYC 9R45).", "r²SCAN relaxation (24 atoms, 84 k-points, 5 steps): 22 s on 16 vCPUs (Intel Xeon).", "r²SCAN single point with band energies (24 atoms, 162 k-points, bands at 94 k-points, spin-polarised): 5 s on one H100 GPU.", "r²SCAN single point with density of states (24 atoms, 32 k-points, 256-point k-mesh for the density of states, spin-polarised): 35 s on 16 vCPUs (Intel Xeon).", "r²SCAN+SOC single point with density of states (24 atoms, 32 k-points, 256-point k-mesh for the density of states): 92 s on 16 vCPUs (AMD EPYC).", "Together these used 2.5 vCPU-hours and 5 s of an H100."]}}